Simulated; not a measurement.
{"formula": "MoPt", "space_group": "Pmma", "property": "relaxed structure and ground state", "method": {"name": "RPBE", "program": "dft", "in_general": "The crystal is relaxed with density functional theory in a plane-wave PAW code, using RPBE, a GGA functional, with spin. DFT starts from a learned potential's guess (PET-MAD or PET-OMat) where that lies near the starting structure, and from the starting structure too where the guess goes far. A few collinear magnetic orders are tried wherever a moment survives, and the relaxation keeps the starting symmetry unless such an order lowers it. All this is at 0 K, for perfectly ordered crystals, without zero-point energy, spin–orbit coupling, a Hubbard U or long-range dispersion forces."}, "structure": {"cell": {"a": 4.521, "b": 2.762, "c": 4.994}, "sites": [["Mo", "2e", 0.25, 0, 0.1629], ["Pt", "2f", 0.25, 0.5, 0.6646]], "relaxed_in": "RPBE", "starting_structure": "a calculated one from the Materials Project", "before_relaxation": {"space_group": "Pmma", "cell": {"a": 4.477, "b": 2.734, "c": 4.958}, "sites": [["Mo", "2e", 0.25, 0, 0.1618], ["Pt", "2f", 0.25, 0.5, 0.6627]]}}, "values": {"volume_Å3_per_atom": 15.59, "density_g_per_cm3": 15.49, "formation_energy_eV_per_atom": -0.319, "band_gap_eV": 0.0, "magnetic_order": "none"}, "notes_on_the_results": {"notes": ["Relaxed MoPt: space group Pmma, 4 atoms in the primitive cell, 15.59 Å³ per atom, 15.49 g/cm³", "Neighbours: Mo has 4 Mo (2 at 2.76 and 2 at 2.79 Å) and 8 Pt (4 at 2.79, 2 at 2.85 and 2 at 2.86 Å) [anticuboctahedron]. Pt has 4 Pt (2 at 2.76 and 2 at 2.80 Å) and 8 Mo (4 at 2.79, 2 at 2.85 and 2 at 2.86 Å) [anticuboctahedron].", "Formation energy: −0.319 eV per atom, from bcc Mo (space group Im-3m) and fcc Pt (space group Fm-3m).", "Magnetism: no moments. No lower state came from starting with parallel or opposed spins.", "Band gap (RPBE): none, so it is a metal. The density of states at the Fermi level, averaged over about 0.1 eV, is 0.86 per eV per atom."]}, "run_times": {"this_calculation": ["RPBE single point, 17 runs: from 3 s (4 atoms, 144 k-points, spin-polarised) to 11 s (4 atoms, 540 k-points, spin-polarised, light settings) on 4 vCPUs (AMD EPYC), summing to 1.8 min.", "RPBE relaxation (4 atoms, 600 k-points, 6 steps): 6 s on 4 vCPUs (AMD EPYC).", "RPBE relaxation (4 atoms, 3,366 k-points, 5 steps): 11 s on 16 vCPUs (Intel Xeon).", "RPBE single point with band energies (4 atoms, 672 k-points, bands at 545 k-points): 8 s on 4 vCPUs (AMD EPYC).", "Together these used 11 vCPU-minutes."]}}